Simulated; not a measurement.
{"formula": "La2CuGa", "space_group": "Pmmn", "property": "relaxed structure and formation energy", "method": {"name": "r²SCAN", "program": "dft", "known_error": "On alloys and other crystals with few anions or none in our tests, it missed measured formation enthalpies by 0.05 eV per atom and volumes by 1.5% on average. Its competing phases and elements may have used any of our builds. Put on one zero, their energies agreed within 0.13 meV per atom in nine of ten, but about one magnetic run in fifty ended in another state."}, "notes": ["A learned potential took the relaxation's first steps, and DFT finished it. No distortion of lower symmetry was looked for, except any that an order of spins or orbitals brings, so the crystal may be unstable against one.", "The hull is built from a list of measured and predicted phases of these elements, in the same method. Most of those were relaxed by a learned potential and then loosely by DFT, which in a few left the potential's cell as it was.", "In our tests the cohesive energies of 22 transition metals missed by 0.4 eV per atom on average, and a compound carries its elements' errors in proportion.", "The states at the Fermi level are averaged over about 0.1 eV.", "The formation energy is relative to double hcp La, fcc Cu and α-Ga."], "caution": "Some of these results are doubtful; see the notes after them.", "values": {"formation_energy_eV_per_atom": -0.396, "energy_above_hull_meV_per_atom": 42, "cohesive_energy_eV_per_atom": 4.05, "band_gap_eV": 0.0, "states_at_fermi_level_per_eV_per_atom": 0.59, "unenhanced_sommerfeld_coefficient_mJ_per_K2_per_mol_of_atoms": 1.38, "density_g_per_cm3": 6.87, "volume_Å3_per_atom": 24.85, "magnetic_order": "none", "dimensions_of_bonding": 3, "is_polar": false, "nearest_neighbours_Å": {"Cu–Ga": 2.86, "La–Cu": 3.01}, "neighbours": {"La": "4 Cu (1 at 3.01, 2 at 3.11 and 1 at 3.90 Å), 4 Ga (1 at 3.16, 2 at 3.17 and 1 at 3.42 Å) and 3 La (2 at 3.33 and 1 at 3.52 Å)", "Cu": "2 Ga at 2.86 Å and 8 La (2 at 3.01, 4 at 3.11 and 2 at 3.90 Å) [2 more Ga at 3.81 Å]", "Ga": "2 Cu at 2.86 Å (111° apart) and 8 La (2 at 3.16, 4 at 3.17 and 2 at 3.42 Å)"}, "lowest_mixture_of_other_formulas": [{"formula": "La5Ga3", "space_group": "P4/ncc", "share_of_atoms": 0.5, "formation_energy_eV_per_atom": -0.557, "structure_is_from": "the Materials Project"}, {"formula": "LaCu2", "space_group": "P6/mmm", "share_of_atoms": 0.375, "formation_energy_eV_per_atom": -0.195, "structure_is_from": "the Materials Project"}, {"formula": "LaGa", "space_group": "Cmcm", "share_of_atoms": 0.125, "formation_energy_eV_per_atom": -0.69, "structure_is_from": "the Materials Project"}], "energy_above_that_mixture_meV_per_atom": 42}, "structure": {"origin_choice": 2, "cell": {"a": 4.725, "b": 7.572, "c": 5.557}, "sites": [["La", "4e", 0.25, 0.5179, 0.2092], ["Cu", "2a", 0.25, 0.25, 0.6093], ["Ga", "2b", 0.25, 0.75, 0.6819]], "relaxed_in": "r²SCAN", "before_relaxation": {"source": "a calculated one from the Alexandria database", "space_group": "Pmmn", "origin_choice": 2, "cell": {"a": 4.835, "b": 7.554, "c": 5.509}, "sites": [["La", "4e", 0.25, 0.5135, 0.2119], ["Cu", "2a", 0.25, 0.25, 0.6266], ["Ga", "2b", 0.25, 0.75, 0.6881]]}}, "notes_on_the_results": {"notes": ["Learned potentials relaxed some other structures of this formula and put them higher, and DFT didn't calculate them, so one may still be lower.", "No lower state came from starting with parallel or opposed spins."]}, "run_times": {"relaxation_and_ground_state": ["The learned potential PET-MAD, first guess at the structure, which DFT may not use (8 atoms): 18 s on 4 vCPUs (AMD EPYC).", "r²SCAN single point, 10 runs (8 atoms): from 13 s (180 k-points, light settings) to 36 s (180 k-points, spin-polarised, light settings) on 4 vCPUs (AMD EPYC), summing to 3.9 min.", "r²SCAN single point, 2 runs (16 atoms, 96 k-points, spin-polarised, light settings): 16 to 19 s each on 16 vCPUs (AMD EPYC).", "r²SCAN relaxation (8 atoms, 192 k-points, 6 steps): 14 s on 16 vCPUs (AMD EPYC).", "r²SCAN single point with band energies (8 atoms, 240 k-points, bands at 222 k-points): 12 s on 16 vCPUs (AMD EPYC).", "Together these used 33 vCPU-minutes."]}}